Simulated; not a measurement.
{"material": "Immm CsS(101) on C2/c Lu₂SiO₅(20-1)", "family": "junctions of semiconductors and insulators", "design": {"substrate": "Lu2SiO5", "film": "CsS", "fit": 1}, "method": "One abrupt interface between two stoichiometric slabs in vacuum, at 0 K, with the film strained to the substrate. Indices are on the axes of each space group's standard setting. Each crystal was relaxed beforehand in r²SCAN+rVV10 in VASP. The learned potential PET-MAD ranked its faces and endings, and with D3 chose the arrangement, and but for magnetic metals and some other magnets set the film's thinning and inner displacements and each slab's far face, which DFT holds as they are. r²SCAN+rVV10 in our DFT code (PAW, 480 eV, dipole correction) relaxed up to 6 Å on each side of the interface, and the same atoms of each slab alone, for up to three pairs of endings. The values are those of the pair with the highest work of separation less the cost of its two cuts, which is the potential's less what the bare slabs gain in DFT. Band edges are those of the unstrained bulk crystals in HSE06, plus any spin–orbit shift from r²SCAN in VASP, lined up by the atoms' potentials in each slab's middle, and followed to the interface along any field there.", "check_against_measurements": {"summary": "The valence offsets were compared with published measurements on 103 pairs, whatever face was measured, and the conduction offsets on 40, many of them derived from measured gaps. They were 0.91 and 0.93 eV off (root mean square). Half of the valence offsets were within 0.38 eV, but 19 missed by over 1 eV, and the worst by 3.9 eV. Sorted afterwards, those with a face that is said to be made neutral by a partly filled plane, or with a warning of a field, did no better than predicting no change, and those with a gap of over 6 eV were about 1.2 eV off. The work and the dipole are unchecked. About a fifth of the library was added after this comparison: most of its magnets, ordered alloys and semimetals, every crystal of over 24 atoms, and those with Pr, Nd or a noble gas.", "properties": {"valence offset": {"bar": "missed, with a mean error in a change of 0.92 eV, against a bar of 0.35 and 1.76 for predicting no change", "least_change_taken_as_resolved": "0.95 eV"}, "conduction offset": {"bar": "missed, with a mean error in a change of 0.70 eV, against a bar of 0.35 and 1.42 for predicting no change", "least_change_taken_as_resolved": "0.95 eV"}}}, "known_limit": "Where our DFT code holds a lanthanide's 4f shell in the core, it uses pslibrary's PAW files with an added f projector. That projector was set by agreement with VASP, so a repeat in VASP isn't wholly independent. Our DFT code often warns that a k-mesh, which is shifted off Γ, lacks the crystal's symmetry. For 107 bulk crystals with that warning, the HSE06 gaps were within 0.1 eV of VASP's. Its effect on the slabs is untested.", "warnings": ["The 4f electrons of Lu are held in the core, as for a trivalent atom, by pslibrary's PAW files with an added f projector that was set by agreement with VASP.", "Only those faces of Lu₂SiO₅ that have small cells were tried, so it may have one of lower energy.", "Nothing tests how far the two crystals would react in time, or whether this interface could be grown. Other faces, endings or oxygen contents can give very different values."], "caution": "Some of these results are doubtful; see the notes after them.", "substrate": {"formula": "Lu2SiO5", "space_group": "C2/c", "lattice_lengths_A": [14.141, 6.564, 10.09], "face": "(20-1)", "cells_in_the_ending": 1, "outer_planes_before_relaxing": "O, LuO at 1.1 Å, LuSiO at 1.4 Å, O₂ at 1.6 Å", "on_the_relaxed_bare_face": "each element's outermost atom lies at a depth of 0.0 Å for O, 1.0 Å for Lu and 1.1 Å for Si", "hse06_gap_eV": 6.52, "r2scan_rvv10_gap_without_spin_orbit_coupling_eV": 5.37, "spin_orbit_coupling_included": true, "bare_ionisation_energy_eV": 7.61, "bare_electron_affinity_eV": 1.09}, "film": {"formula": "CsS", "space_group": "Immm", "lattice_lengths_A": [5.132, 7.331, 8.886], "face": "(101)", "cells_in_the_ending": 1, "outer_planes_before_relaxing": "Cs, S₂ at 1.2 Å, Cs at 2.4 Å", "on_the_relaxed_bare_face": "each element's outermost atom lies at a depth of 0.0 Å for Cs and 1.1 Å for S", "note": "The lattice lengths are the unstrained crystal's, and the bare levels the strained film's.", "hse06_gap_eV": 2.7, "r2scan_rvv10_gap_without_spin_orbit_coupling_eV": 1.91, "spin_orbit_coupling_included": true, "bare_ionisation_energy_eV": 3.19, "bare_electron_affinity_eV": 0.49}, "fit": "3 cells of CsS(101) on 2 of Lu₂SiO₅(20-1), with [11-1] along [010], in 114.4 Å² and 252 atoms; the film is strained by +4.1% and −2.6% in the plane and −0.7% along its normal", "values": {"valence_offset_eV": 1.69, "conduction_offset_eV": -2.12, "work_of_separation_J_per_m2": 0.66, "shortest_distance_across_A": 2.76, "interface_dipole_eV": -2.72, "alignment": "straddling (type I), with the lower conduction edge in CsS and the higher valence edge in CsS"}, "standard_errors": {}, "definitions": {"valence_offset_eV": "The film's valence edge less the substrate's.", "conduction_offset_eV": "The film's conduction edge less the substrate's.", "work_of_separation_J_per_m2": "The energy to part the interface into two relaxed slabs, with the film still strained.", "shortest_distance_across_A": "The shortest distance between an atom of the substrate and one of the film.", "interface_dipole_eV": "How far joining raises the film's levels against the substrate's, from where a common vacuum level puts them."}, "search": ["the learned potential PET-MAD, with D3's dispersion, relaxed 32 placings, and has a work of separation of 0.66 J/m² for this one", "Lu₂SiO₅ ends, before relaxing and in one cell of its face, in O, LuO at 1.1 Å, LuSiO at 1.4 Å, O₂ at 1.6 Å", "CsS ends, before relaxing and in one cell of its face, in Cs, S₂ at 1.2 Å, Cs at 2.4 Å"], "other_endings": [], "bonding": "shortest distance across 2.76 Å (Cs–O, the film's atom first); contacts within 1.17 times their covalent radii and 0.7 Å of both atoms' shortest: Cs–O 9.6 per nm² at 2.76–3.60 Å, S–Lu 4.4 per nm² at 2.78–2.97 Å, Cs–Si 1.7 per nm² at 3.57–3.87 Å", "structure": {"cell_A": [[6.564, 0.0, 0.0], [0.0, 17.434, 0.0], [0.0, 0.0, 56.0]], "symbols": "O O Lu O Si Lu O O O O Lu Si O Lu O O O O Lu O Si Lu O O O O Lu Si O Lu O O O O Lu O Si Lu O O O O Lu Si O Lu O O O O Lu O Si Lu O O O O Lu Si O Lu O O O O Lu O Si Lu O O O O Lu Si O Lu O O O O Lu O Si Lu O O O O Lu Si O Lu O O O O Lu O Si Lu O O O O Lu Si O Lu O O O O Lu O Si Lu O O O O Lu Si O Lu O O O O Lu O Si Lu O O O O Lu Si O Lu O O O O Lu O Si Lu O O O O Lu Si O Lu O O O O Lu O Si Lu O O O O Lu Si O Lu O O O O Lu O Si Lu O O O O Lu Si O Lu O O Cs S S Cs Cs S S Cs Cs S S Cs Cs S S Cs Cs S S Cs Cs S S Cs Cs S S Cs Cs S S Cs Cs S S Cs Cs S S Cs Cs S S Cs Cs S S Cs Cs S S Cs Cs S S Cs Cs S S Cs", "substrate_atoms": 192, "positions_from_the_learned_potential_A": [[3.0, 0.6, 7.59], [0.32, 5.48, 8.15], [4.84, 4.91, 8.55], [4.79, 7.11, 8.57], [2.69, 1.71, 8.68], [0.31, 7.59, 8.76], [3.69, 3.02, 8.5], [2.41, 8.33, 9.04], [3.31, 0.99, 10.07], [3.08, 5.72, 9.59], [5.48, 1.73, 9.6], [3.55, 7.3, 9.58], [1.18, 2.22, 9.11], [1.33, 4.48, 9.71], [5.77, 3.9, 10.11], [0.72, 6.45, 10.72], [4.11, 7.8, 11.02], [5.95, 1.6, 11.61], [1.68, 1.03, 11.8], [1.41, 3.58, 11.94], [0.56, 6.83, 12.27], [5.78, 3.77, 12.27], [6.5, 8.3, 12.53], [3.78, 4.67, 12.4], [6.13, 5.78, 13.01], [3.25, 2.14, 12.93], [4.1, 6.75, 13.0], [2.67, 3.66, 13.0], [1.92, 6.9, 13.19], [4.96, 0.75, 13.34], [0.64, 0.2, 13.56], [5.58, 2.74, 14.16], [2.3, 4.1, 14.51], [3.93, 6.64, 15.11], [1.68, 6.09, 15.33], [1.92, 8.66, 15.48], [5.96, 3.18, 15.67], [0.82, 0.08, 15.67], [6.53, 4.7, 15.8], [2.81, 1.01, 15.81], [0.47, 2.16, 16.32], [0.04, 7.19, 16.34], [2.46, 3.09, 16.46], [0.61, 8.71, 16.47], [4.65, 3.23, 16.66], [4.88, 5.8, 16.81], [2.64, 5.25, 17.02], [4.26, 7.79, 17.63], [4.26, 0.43, 17.97], [2.64, 2.98, 18.58], [4.88, 2.42, 18.8], [4.65, 4.99, 18.94], [3.89, 8.23, 19.14], [2.46, 5.13, 19.14], [0.04, 1.03, 19.26], [0.47, 6.07, 19.28], [2.81, 7.21, 19.79], [6.53, 3.53, 19.81], [0.82, 8.14, 19.93], [5.96, 5.04, 19.93], [5.2, 8.29, 20.13], [1.68, 2.14, 20.27], [3.93, 1.58, 20.49], [2.3, 4.13, 21.1], [5.58, 5.48, 21.44], [0.64, 8.03, 22.05], [4.96, 7.47, 22.26], [1.92, 1.32, 22.41], [2.68, 4.55, 22.62], [4.13, 1.43, 22.61], [3.27, 6.06, 22.72], [6.12, 2.46, 22.5], [3.77, 3.52, 23.22], [3.23, 8.65, 23.09], [5.76, 4.44, 23.36], [0.54, 1.42, 23.24], [1.4, 4.63, 23.66], [1.7, 7.21, 23.82], [5.97, 6.61, 23.98], [4.26, 0.49, 24.72], [0.75, 1.85, 24.77], [5.79, 4.32, 25.55], [1.36, 3.73, 25.83], [1.23, 5.98, 26.5], [3.54, 1.03, 26.09], [5.48, 6.45, 25.96], [3.19, 2.62, 26.07], [3.37, 7.25, 25.58], [5.79, 8.55, 26.62], [3.77, 5.24, 27.17], [0.1, 0.57, 26.45], [2.74, 6.5, 26.91], [4.7, 1.1, 27.23], [4.96, 3.32, 27.33], [0.43, 2.53, 27.3], [2.91, 7.56, 28.1], [6.28, 9.32, 7.59], [3.61, 14.19, 8.15], [1.56, 13.63, 8.55], [1.51, 15.83, 8.57], [5.98, 10.43, 8.68], [3.59, 16.31, 8.76], [0.41, 11.74, 8.5], [5.7, 17.05, 9.04], [0.03, 9.71, 10.07], [6.36, 14.44, 9.59], [2.2, 10.45, 9.6], [0.26, 16.02, 9.58], [4.46, 10.93, 9.11], [4.61, 13.19, 9.71], [2.48, 12.62, 10.11], [4.0, 15.17, 10.72], [0.83, 16.51, 11.02], [2.67, 10.32, 11.61], [4.96, 9.74, 11.8], [4.69, 12.3, 11.94], [3.84, 15.55, 12.27], [2.49, 12.49, 12.27], [3.22, 17.02, 12.53], [0.5, 13.38, 12.4], [2.85, 14.5, 13.01], [6.53, 10.86, 12.93], [0.82, 15.47, 13.0], [5.96, 12.37, 13.0], [5.2, 15.62, 13.19], [1.68, 9.47, 13.34], [3.93, 8.91, 13.56], [2.3, 11.46, 14.16], [5.58, 12.81, 14.51], [0.64, 15.36, 15.11], [4.96, 14.8, 15.33], [5.2, 17.37, 15.48], [2.67, 11.9, 15.67], [4.1, 8.8, 15.67], [3.24, 13.42, 15.8], [6.09, 9.73, 15.81], [3.75, 10.88, 16.32], [3.32, 15.91, 16.34], [5.75, 11.81, 16.46], [3.89, 17.42, 16.47], [1.36, 11.95, 16.66], [1.6, 14.52, 16.81], [5.92, 13.97, 17.02], [0.98, 16.51, 17.63], [0.98, 9.15, 17.97], [5.92, 11.69, 18.58], [1.6, 11.14, 18.8], [1.36, 13.71, 18.94], [0.61, 16.95, 19.14], [5.75, 13.85, 19.14], [3.32, 9.75, 19.26], [3.75, 14.78, 19.28], [6.09, 15.93, 19.79], [3.24, 12.24, 19.81], [4.1, 16.86, 19.93], [2.67, 13.76, 19.93], [1.92, 17.0, 20.13], [4.96, 10.85, 20.27], [0.64, 10.3, 20.49], [5.58, 12.84, 21.1], [2.3, 14.2, 21.44], [3.93, 16.74, 22.05], [1.68, 16.19, 22.26], [5.2, 10.04, 22.41], [5.93, 13.27, 22.62], [0.85, 10.16, 22.63], [6.53, 14.77, 22.71], [2.84, 11.17, 22.69], [0.44, 12.24, 23.25], [6.46, 17.38, 23.07], [2.42, 13.2, 23.39], [3.87, 10.12, 23.38], [4.63, 13.36, 23.63], [4.91, 15.87, 23.81], [2.66, 15.39, 23.96], [0.9, 9.14, 24.65], [4.07, 10.46, 24.94], [2.4, 13.16, 25.56], [4.68, 12.48, 25.83], [4.43, 15.01, 26.05], [0.35, 9.63, 26.1], [2.28, 15.32, 26.03], [6.4, 11.17, 26.09], [0.16, 15.89, 25.46], [2.3, 0.08, 26.54], [6.39, 13.67, 26.97], [3.7, 9.43, 27.09], [5.89, 15.2, 26.73], [1.57, 9.85, 27.17], [1.53, 12.13, 27.19], [3.65, 11.62, 27.43], [6.12, 16.28, 27.87], [0.76, 11.03, 48.41], [2.71, 8.48, 47.27], [3.91, 10.22, 47.35], [5.96, 7.68, 46.2], [2.98, 9.59, 44.05], [5.09, 7.02, 42.92], [6.18, 8.84, 42.9], [6.08, 12.06, 41.76], [5.18, 8.15, 39.65], [5.09, 11.38, 38.51], [1.8, 7.38, 38.49], [1.71, 10.61, 37.35], [0.81, 6.7, 35.24], [0.72, 9.92, 34.1], [1.8, 11.74, 34.08], [4.0, 9.13, 34.36], [1.52, 10.39, 30.94], [4.41, 8.53, 31.23], [4.63, 9.9, 29.66], [0.23, 7.52, 29.23], [5.14, 16.84, 48.41], [0.52, 14.29, 47.27], [1.72, 16.03, 47.35], [3.78, 13.49, 46.2], [0.79, 15.4, 44.05], [2.9, 12.83, 42.92], [3.99, 14.65, 42.9], [3.89, 0.44, 41.76], [2.99, 13.96, 39.65], [2.9, 17.19, 38.51], [6.18, 13.2, 38.49], [6.08, 16.42, 37.35], [5.18, 12.51, 35.24], [5.09, 15.73, 34.1], [6.18, 0.12, 34.08], [1.72, 14.91, 32.86], [5.3, 16.76, 30.5], [1.55, 13.44, 29.71], [2.45, 15.17, 28.92], [4.84, 13.05, 29.78], [2.95, 5.22, 48.41], [4.89, 2.67, 47.27], [6.09, 4.41, 47.35], [1.59, 1.86, 46.2], [5.17, 3.78, 44.05], [0.72, 1.21, 42.92], [1.8, 3.03, 42.9], [1.71, 6.25, 41.76], [0.81, 2.34, 39.65], [0.72, 5.56, 38.51], [3.99, 1.57, 38.49], [3.9, 4.79, 37.35], [3.0, 0.89, 35.24], [2.91, 4.11, 34.1], [3.99, 5.93, 34.08], [6.11, 3.41, 33.16], [3.12, 5.55, 30.7], [4.96, 2.72, 30.04], [6.21, 4.38, 29.81], [1.85, 1.56, 29.52]], "relaxed_positions_A": [[3.0, 0.6, 7.59], [0.32, 5.48, 8.15], [4.84, 4.91, 8.55], [4.79, 7.11, 8.57], [2.69, 1.71, 8.68], [0.31, 7.59, 8.76], [3.69, 3.02, 8.5], [2.41, 8.33, 9.04], [3.31, 0.99, 10.07], [3.08, 5.72, 9.59], [5.48, 1.73, 9.6], [3.55, 7.3, 9.58], [1.18, 2.22, 9.11], [1.33, 4.48, 9.71], [5.77, 3.9, 10.11], [0.72, 6.45, 10.72], [4.11, 7.8, 11.02], [5.95, 1.6, 11.61], [1.68, 1.03, 11.8], [1.41, 3.58, 11.94], [0.56, 6.83, 12.27], [5.78, 3.77, 12.27], [6.5, 8.3, 12.53], [3.78, 4.67, 12.4], [6.13, 5.78, 13.01], [3.25, 2.14, 12.93], [4.1, 6.75, 13.0], [2.67, 3.66, 13.0], [1.92, 6.9, 13.19], [4.96, 0.75, 13.34], [0.64, 0.2, 13.56], [5.58, 2.74, 14.16], [2.3, 4.1, 14.51], [3.93, 6.64, 15.11], [1.68, 6.09, 15.33], [1.92, 8.66, 15.48], [5.96, 3.18, 15.67], [0.82, 0.08, 15.67], [6.53, 4.7, 15.8], [2.81, 1.01, 15.81], [0.47, 2.16, 16.32], [0.04, 7.19, 16.34], [2.46, 3.09, 16.46], [0.61, 8.71, 16.47], [4.65, 3.23, 16.66], [4.88, 5.8, 16.81], [2.64, 5.25, 17.02], [4.26, 7.79, 17.63], [4.26, 0.43, 17.97], [2.64, 2.98, 18.58], [4.88, 2.42, 18.8], [4.65, 4.99, 18.94], [3.89, 8.23, 19.14], [2.46, 5.13, 19.14], [0.04, 1.03, 19.26], [0.47, 6.07, 19.28], [2.81, 7.21, 19.79], [6.53, 3.53, 19.81], [0.82, 8.14, 19.93], [5.96, 5.04, 19.93], [5.2, 8.29, 20.13], [1.68, 2.14, 20.27], [3.93, 1.58, 20.49], [2.3, 4.13, 21.1], [5.58, 5.48, 21.44], [0.64, 8.03, 22.05], [4.96, 7.47, 22.26], [1.92, 1.32, 22.41], [2.69, 4.55, 22.61], [4.12, 1.43, 22.59], [3.27, 6.06, 22.73], [6.1, 2.45, 22.54], [3.79, 3.52, 23.21], [3.23, 8.63, 23.07], [5.76, 4.44, 23.33], [0.54, 1.4, 23.25], [1.39, 4.61, 23.65], [1.69, 7.21, 23.78], [5.97, 6.6, 23.95], [4.19, 0.48, 24.64], [0.75, 1.81, 24.79], [5.81, 4.32, 25.51], [1.36, 3.73, 25.79], [1.23, 5.99, 26.42], [3.55, 1.02, 26.05], [5.48, 6.44, 25.91], [3.17, 2.62, 26.07], [3.38, 7.26, 25.52], [5.78, 8.54, 26.57], [3.77, 5.23, 27.09], [0.18, 0.57, 26.49], [2.75, 6.5, 26.85], [4.77, 1.12, 27.12], [4.96, 3.32, 27.23], [0.44, 2.56, 27.28], [2.92, 7.56, 28.03], [6.28, 9.32, 7.59], [3.61, 14.19, 8.15], [1.56, 13.63, 8.55], [1.51, 15.83, 8.57], [5.98, 10.43, 8.68], [3.59, 16.31, 8.76], [0.41, 11.74, 8.5], [5.7, 17.05, 9.04], [0.03, 9.71, 10.07], [6.36, 14.44, 9.59], [2.2, 10.45, 9.6], [0.26, 16.02, 9.58], [4.46, 10.93, 9.11], [4.61, 13.19, 9.71], [2.48, 12.62, 10.11], [4.0, 15.17, 10.72], [0.83, 16.51, 11.02], [2.67, 10.32, 11.61], [4.96, 9.74, 11.8], [4.69, 12.3, 11.94], [3.84, 15.55, 12.27], [2.49, 12.49, 12.27], [3.22, 17.02, 12.53], [0.5, 13.38, 12.4], [2.85, 14.5, 13.01], [6.53, 10.86, 12.93], [0.82, 15.47, 13.0], [5.96, 12.37, 13.0], [5.2, 15.62, 13.19], [1.68, 9.47, 13.34], [3.93, 8.91, 13.56], [2.3, 11.46, 14.16], [5.58, 12.81, 14.51], [0.64, 15.36, 15.11], [4.96, 14.8, 15.33], [5.2, 17.37, 15.48], [2.67, 11.9, 15.67], [4.1, 8.8, 15.67], [3.24, 13.42, 15.8], [6.09, 9.73, 15.81], [3.75, 10.88, 16.32], [3.32, 15.91, 16.34], [5.75, 11.81, 16.46], [3.89, 17.42, 16.47], [1.36, 11.95, 16.66], [1.6, 14.52, 16.81], [5.92, 13.97, 17.02], [0.98, 16.51, 17.63], [0.98, 9.15, 17.97], [5.92, 11.69, 18.58], [1.6, 11.14, 18.8], [1.36, 13.71, 18.94], [0.61, 16.95, 19.14], [5.75, 13.85, 19.14], [3.32, 9.75, 19.26], [3.75, 14.78, 19.28], [6.09, 15.93, 19.79], [3.24, 12.24, 19.81], [4.1, 16.86, 19.93], [2.67, 13.76, 19.93], [1.92, 17.0, 20.13], [4.96, 10.85, 20.27], [0.64, 10.3, 20.49], [5.58, 12.84, 21.1], [2.3, 14.2, 21.44], [3.93, 16.74, 22.05], [1.68, 16.19, 22.26], [5.2, 10.04, 22.41], [5.94, 13.27, 22.62], [0.84, 10.16, 22.6], [6.53, 14.78, 22.73], [2.82, 11.17, 22.7], [0.47, 12.24, 23.23], [6.47, 17.36, 23.06], [2.42, 13.2, 23.36], [3.85, 10.1, 23.37], [4.63, 13.33, 23.63], [4.91, 15.88, 23.79], [2.67, 15.37, 23.92], [0.89, 9.13, 24.6], [4.06, 10.45, 24.93], [2.43, 13.17, 25.53], [4.68, 12.47, 25.79], [4.44, 15.04, 25.98], [0.34, 9.62, 26.04], [2.31, 15.32, 25.96], [6.38, 11.17, 26.06], [0.2, 15.93, 25.46], [2.34, 0.05, 26.56], [6.38, 13.66, 26.9], [3.69, 9.44, 27.01], [5.9, 15.21, 26.69], [1.58, 9.84, 27.09], [1.54, 12.11, 27.1], [3.63, 11.59, 27.36], [6.09, 16.27, 27.86], [0.8, 11.06, 48.32], [2.74, 8.5, 47.18], [3.94, 10.25, 47.26], [6.0, 7.7, 46.11], [3.02, 9.62, 43.96], [5.13, 7.04, 42.83], [6.21, 8.86, 42.81], [6.12, 12.08, 41.67], [5.22, 8.18, 39.56], [5.13, 11.4, 38.42], [1.84, 7.41, 38.4], [1.74, 10.63, 37.26], [0.84, 6.73, 35.15], [0.75, 9.95, 34.01], [1.84, 11.77, 33.99], [4.03, 9.15, 34.29], [1.5, 10.38, 30.85], [4.47, 8.6, 31.19], [4.6, 9.94, 29.59], [0.21, 7.54, 29.13], [5.17, 16.87, 48.32], [0.56, 14.31, 47.18], [1.75, 16.06, 47.26], [3.81, 13.51, 46.11], [0.83, 15.43, 43.96], [2.94, 12.86, 42.83], [4.03, 14.67, 42.81], [3.93, 0.46, 41.67], [3.03, 13.99, 39.56], [2.94, 17.21, 38.42], [6.22, 13.22, 38.4], [6.12, 16.44, 37.26], [5.22, 12.54, 35.15], [5.13, 15.76, 34.01], [6.22, 0.15, 33.99], [1.74, 14.93, 32.68], [5.15, 16.83, 30.39], [1.61, 13.37, 29.62], [2.41, 15.16, 28.85], [4.87, 13.11, 29.69], [2.99, 5.25, 48.32], [4.93, 2.69, 47.18], [6.13, 4.44, 47.26], [1.62, 1.89, 46.11], [5.2, 3.81, 43.96], [0.75, 1.23, 42.83], [1.84, 3.05, 42.81], [1.74, 6.27, 41.67], [0.84, 2.37, 39.56], [0.75, 5.59, 38.42], [4.03, 1.6, 38.4], [3.93, 4.82, 37.26], [3.03, 0.91, 35.15], [2.94, 4.14, 34.01], [4.03, 5.96, 33.99], [6.14, 3.46, 33.03], [3.11, 5.64, 30.6], [4.89, 2.79, 29.96], [6.14, 4.45, 29.72], [1.75, 1.68, 29.57]], "largest_force_eV_per_A": 0.054}, "notes_on_the_results": {"warnings": ["The joined cell has rearranged, moving an atom of S in CsS by 2.2 Å, and another search could end elsewhere.", "The calculated cell of CsS differs in shape from its measured one by over 5%, so the fit and the strains may not be the real crystal's."]}, "run_times": ["structure search with the learned potential PET-MAD and D3 (252 atoms): 673 s on 16 vCPUs (AMD EPYC).", "r²SCAN+rVV10 potentials and edges of a bulk crystal in our DFT code (32 atoms): 26 s on 16 vCPUs (AMD EPYC).", "HSE06 band edges of a bulk crystal in our DFT code (32 atoms): 62 s on 60 vCPUs (AMD EPYC).", "r²SCAN+rVV10 potentials and edges of a bulk crystal in our DFT code (4 atoms): 5 s on 16 vCPUs (AMD EPYC).", "HSE06 band edges of a bulk crystal in our DFT code (4 atoms): 7 s on 16 vCPUs (AMD EPYC).", "r²SCAN+rVV10 relaxation of a slab in our DFT code, 2 runs (252 atoms): 2,002 to 4,202 s each on 60 vCPUs (Intel Xeon).", "r²SCAN+rVV10 single point of a slab in our DFT code (252 atoms): 931 s on 60 vCPUs (Intel Xeon).", "r²SCAN+rVV10 relaxation of a slab in our DFT code (192 atoms): 3,637 s on 16 vCPUs (Intel Xeon).", "r²SCAN+rVV10 single point of a slab in our DFT code (192 atoms): 1,212 s on 16 vCPUs (Intel Xeon).", "r²SCAN+rVV10 relaxation of a slab in our DFT code (60 atoms): 83 s on 16 vCPUs (Intel Xeon).", "r²SCAN+rVV10 single point of a slab in our DFT code (60 atoms): 72 s on 16 vCPUs (Intel Xeon)."]}